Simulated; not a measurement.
{"formula": "CsBr3", "space_group": "Pnma", "property": "dielectric response", "method": {"name": "r²SCAN perturbation theory for the field, and r²SCAN+rVV10 finite displacements for the vibrations, at 0 K", "program": "dft", "known_error": "In our tests against measurements, in r²SCAN, electronic permittivities of main-group and closed-shell compounds were typically 4% too high (65 crystals), and static ones under 20 were 4% off (85, mostly measured at room temperature)."}, "notes": ["The indices and the reflectance, at normal incidence, hold well below the gap and above the vibrations, and the polarisability is by Clausius and Mossotti's relation. A single permittivity is a mean over directions, and the single index and the reflectance follow from the mean electronic permittivity. The principal indices are listed lowest first, and the birefringence is their spread.", "Tensors have x along a and y in the plane of a and b, and a Born tensor is that of the atom at its site's listed position, with a row for each direction of the field. An element's sites are numbered in the structure's order.", "The listed frequencies are harmonic, at Γ and transverse, with each degenerate set given once. Stability away from Γ wasn't calculated.", "The remaining notes are on the crystal's structure and ground state.", "The gap of a halide in r²SCAN+rVV10 is typically 25 to 35% too narrow, by our tests."], "caution": "Some of these results are doubtful; see the notes after them.", "values": {"static_permittivity": 6.35, "electronic_permittivity": 3.47, "ionic_permittivity": 2.88, "refractive_index": 1.86, "principal_refractive_indices": [1.612, 1.936, 2.018], "birefringence": 0.405, "reflectance_below_the_gap": 0.091, "electronic_polarisability_Å3_per_formula_unit": 16.3, "static_permittivity_tensor": [[8.46, 0, 0], [0, 4.03, 0], [0, 0, 6.58]], "electronic_permittivity_tensor": [[4.07, 0, 0], [0, 2.6, 0], [0, 0, 3.75]], "born_charges_e": [{"site": "Cs", "mean": 1.34, "tensor": [[1.3, 0, -0.54], [0, 1.37, 0], [0.26, 0, 1.34]]}, {"site": "Br1", "mean": 0.82, "tensor": [[1.52, 0, -2.04], [0, -0.38, 0], [-1.96, 0, 1.32]]}, {"site": "Br2", "mean": -1.27, "tensor": [[-1.69, 0, 0.72], [0, -0.63, 0], [0.88, 0, -1.48]]}, {"site": "Br3", "mean": -0.89, "tensor": [[-1.12, 0, -0.6], [0, -0.37, 0], [-0.51, 0, -1.18]]}], "infrared_active_frequencies_cm-1": [31, 45, 48, 52, 58, 65, 65, 78, 81, 84, 103, 107, 113, 149, 151, 203, 210], "permittivity_that_each_adds": [0.0, 0.01, 0.2, 0.62, 0.15, 0.41, 0.29, 0.07, 0.01, 0.28, 0.05, 0.0, 0.03, 0.2, 0.14, 0.2, 0.23], "other_optical_frequencies_cm-1": [19, 27, 27, 32, 37, 37, 39, 41, 42, 42, 45, 60, 64, 68, 77, 81, 86, 87, 87, 105, 108, 109, 109, 112, 143, 151, 194, 207], "highest_polar_longitudinal_frequency_cm-1": 230}, "structure": {"cell": {"a": 9.818, "b": 6.451, "c": 9.57}, "sites": [["Cs", "4c", 0.1837, 0.25, 0.0406], ["Br", "4c", 0.1206, 0.25, 0.5604], ["Br", "4c", 0.3237, 0.25, 0.3778], ["Br", "4c", 0.4361, 0.25, 0.7593]], "relaxed_in": "r²SCAN+rVV10", "starting_structure": "a calculated one from the Materials Project"}, "ground_state": {"method": "r²SCAN+rVV10", "program": "dft", "energy_above_hull_meV_per_atom": 0, "magnetic_order": "none"}, "notes_on_the_results": {"notes": ["Of the 2.88 that the ions add to the mean permittivity, 0.62 comes from the vibration at 52 cm⁻¹ (kinetic energy 74% Cs and 26% Br), 0.41 from that at 65 cm⁻¹ (65% Br and 35% Cs) and 0.29 from that at 65 cm⁻¹ (77% Br and 23% Cs). The lowest vibration that adds 0.1 or more is at 48 cm⁻¹ (80% Br and 20% Cs), and adds 0.20. The polar vibrations' mean frequency, weighted by what each adds and taken over inverse squares, is 69 cm⁻¹.", "The lowest optical vibration's kinetic energy is 51% Cs and 49% Br, and the highest one's 99% Br.", "The lowest frequency is too near zero to tell whether the crystal would distort, since for such a vibration a real one under 20 cm⁻¹ can't be told from an imaginary one.", "The structure's symmetry forbids piezoelectricity."]}, "run_times": {"this_property": ["r²SCAN+rVV10 finite-difference Γ-point phonons with their ground state (16 atoms, 24 k-points): 64 s on 16 vCPUs (AMD EPYC).", "r²SCAN DFPT permittivity and Born charges with their ground state (16 atoms, 24 k-points, further k-points of its own for the field's response): 17 s on 16 vCPUs (AMD EPYC).", "Together these used 22 vCPU-minutes."]}}